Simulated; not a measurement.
{"formula": "Ba2CuAgAu6", "space_group": "C2/m", "property": "Bader charges", "method": {"name": "r²SCAN, with Bader's analysis of the density", "program": "our DFT code", "known_error": "In our tests on over 100 crystals, our DFT code's and VASP's mean charges of an element differed by 0.01 e in the median, and by about 0.3 e at most, in perchlorates, where our DFT code's match a calculation with all the electrons."}, "notes": ["Sites are numbered by element in the order of the structure's list, and are given only where an element's atoms differ by 0.05 e or more.", "A Bader charge is not an oxidation state: in a salt it's usually smaller, and in an alloy it also counts how the atoms share the space.", "Our own script averages the atoms' charges, and gives any maximum of the density on a bond between two like atoms of a non-metal or metalloid to those atoms.", "Electrons between the atoms, as in an electride, count as an atom's unless the density has a maximum there.", "The values leave out spin–orbit coupling."], "values": {"mean_charges_e": {"Ba": 1.42, "Cu": 0.24, "Ag": 0.0, "Au": -0.51}, "charges_of_unlike_sites_e": {"Au1": -0.47, "Au2": -0.53}, "mean_basin_volumes_Å3": {"Ba": 27.2, "Cu": 14.5, "Ag": 21.3, "Au": 25.8}}, "structure": {"cell": {"a": 12.82, "b": 5.603, "c": 9.073, "beta": 131.24}, "sites": [["Ba", "4i", 0.2429, 0, 0.6961], ["Cu", "2a", 0, 0, 0], ["Ag", "2d", 0, 0.5, 0.5], ["Au", "4i", 0.2474, 0, 0.1082], ["Au", "8j", 0.0142, 0.2492, 0.7751]], "relaxed_in": "r²SCAN", "starting_structure": "a calculated one from the Alexandria database"}, "ground_state": {"method": "r²SCAN", "program": "our DFT code", "energy_above_hull_meV_per_atom": 73, "magnetic_order": "none"}, "run_times": {"this_property": ["Our DFT code, r²SCAN single point with Bader charges (10 atoms, 384 k-points): 16 s on 16 vCPUs (AMD EPYC)."]}}